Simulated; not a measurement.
{"formula": "EuRu2GeAs", "space_group": "I4mm", "property": "magnetic ground state among collinear orders", "method": {"name": "r²SCAN", "program": "dft", "known_error": "On compounds whose moments are Eu's in our tests, it told rightly whether a magnet has a net moment or is an antiferromagnet in 40 of 65, gave a net moment to 25 of the 51 antiferromagnets, and gave moments to all 6 that have no magnetic order. Its competing phases and elements may have used any of our builds. Put on one zero, their energies agreed within 0.13 meV per atom in nine of ten, but about one magnetic run in fifty ended in another state."}, "notes": ["The moments are spins alone, and a site's is that within a sphere whose radius is about 0.4 of its atom's shortest bond.", "The polarisation is averaged over about 0.1 eV.", "Eu's filled 4f levels lie too high, and can add states of one spin at the Fermi level, so the polarisation may be far too large.", "r²SCAN puts Eu's filled 4f levels too high, which narrows the gap of a compound of divalent Eu or closes it, and its volume can be 5% too small. It also binds trivalent Eu too weakly, by about 0.6 eV for each Eu atom beyond its usual error, in our test against measurement.", "r²SCAN can choose the wrong magnetic order in a metal."], "caution": "Some of these results are doubtful; see the notes after them.", "values": {"magnetic_order": "ferromagnetic", "kind_of_order_is_decided_in_this_method": false, "net_moment_μB_per_formula_unit": 6.8, "magnetisation_T": 0.86, "site_moments_μB": {"Eu": 6.75, "Ru": -0.05}, "spin_polarisation_at_fermi_level_percent": 42, "list_of_orders": [{"order": "parallel spins", "energy_meV_per_magnetic_atom": 0}, {"order": "spins opposed in half of the Eu–Eu pairs at 4.23 Å and half at 5.95 Å", "energy_meV_per_magnetic_atom": 3.6}, {"order": "spins opposed in 1/4 of the Eu–Eu pairs at 4.23 Å and 3/4 at 5.95 Å", "energy_meV_per_magnetic_atom": 4.7}, {"order": "spins opposed in all of the Eu–Eu pairs at 4.23 Å and half at 5.95 Å", "energy_meV_per_magnetic_atom": 8.4}]}, "structure": {"cell": {"a": 4.231, "c": 10.294}, "sites": [["Eu", "2a", 0, 0, 0], ["Ru", "4b", 0, 0.5, 0.2479], ["Ge", "2a", 0, 0, 0.364], ["As", "2a", 0, 0, 0.6343]], "relaxed_in": "r²SCAN", "starting_structure": "a calculated one from the Open Quantum Materials Database"}, "ground_state": {"method": "r²SCAN", "program": "dft", "energy_above_hull_meV_per_atom": 0}, "notes_on_the_results": {"notes": ["By their coarse meshes of k-points, the list's energies can be several meV off.", "The magnetic order is undecided, since the lowest states are too close to rank with confidence. One of them has opposed spins and no net moment, and the values are for another.", "This is the lowest state found from five collinear starts. The list's distances and energies, per Eu, are from rougher runs with fewer k-points, on the structure relaxed from parallel spins. With the full k-points, and relaxed only where that promised a gain, the best other state lies 2.1 meV per Eu higher. The list leaves out further states, from +12.7 up."]}}